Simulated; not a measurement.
{"formula": "TiMn2", "space_group": "P6_3/mmc", "property": "surface energy and work function", "of": {"face": "(1 0 -1 1)", "termination": "half a plane of Mn, with TiMn at 0.34 Å beneath it as cut"}, "method": {"name": "r²SCAN on a slab", "program": "dft", "known_error": "In our r²SCAN tests on four faces of Fe and Ni, work functions were 0.25 to 1.0 eV too low, and Fe's mean surface energy matched measurement; other magnets' are untested."}, "notes": ["The slab was started in the crystal's magnetic order, and no other was tried at the face.", "The surface stress is rough: in our test on one face of a metal, it went from 0.8 to 1.9 N/m with the mesh and the thickness.", "The moments are sizes, for each element's outermost atoms, however deep those lie. Each is within a sphere whose radius is about 0.4 of its atom's shortest bond, so a change in that bond at the face changes the value by that alone.", "The cut leaves half of one plane on each side, and a face that ends in a whole plane can have very different values.", "The slab is bare and stoichiometric. A learned potential (PET-OMat) chose its cut and starting positions, from which r²SCAN relaxed it. A reconstruction may have been missed, and no other thickness was tried.", "The remaining notes are on the crystal's structure and ground state.", "r²SCAN can give a metal moments that are too large, or that the real one lacks, and can choose the wrong order."], "caution": "The crystal's structure or ground state is in some doubt; see the notes after the results.", "structure": {"cell": {"a": 4.985, "c": 7.91}, "sites": [["Ti", "4f", "1/3", "2/3", 0.0695], ["Mn", "2a", 0, 0, 0], ["Mn", "6h", 0.8277, 0.6554, 0.25]], "relaxed_in": "r²SCAN", "starting_structure": "a measured one from the Crystallography Open Database", "slab": {"atoms": 72, "thickness_A": 11.4, "surface_cell": {"a": 9.39, "b": 9.89, "gamma": 74.0}}}, "values": {"surface_energy_J_per_m2": 2.44, "work_function_eV": 3.6, "tensile_surface_stress_averaged_over_directions_N_per_m": -0.1, "outer_atoms_move_out_from_slab_middle_A": {"Mn": 0.11}, "moment_within_spheres_of_topmost_atoms_μB": {"Mn": 3.96, "Ti": 1.19}, "their_moment_within_spheres_in_the_crystal_μB": {"Mn": 2.81, "Ti": 0.49}}, "ground_state": {"method": "r²SCAN", "program": "dft", "energy_above_hull_meV_per_atom": 0, "magnetic_order": "antiferromagnetic"}, "notes_on_the_results": {"notes": ["The cut breaks 38.1 Ti–Mn (2.82 to 2.97 Å), 20.2 Mn–Mn (2.47 to 2.58 Å) and 11.2 Ti–Ti (2.85 to 3.18 Å) bonds per nm², for the two new faces together.", "Another cut of this face gives 2.29 J/m², as the mean of its two sides.", "The remaining notes are on the crystal's structure and ground state.", "Its volume ends 6% larger than in the measured structure from which it began, which is beyond the usual error.", "In its magnetic order, a distortion strains the crystal by up to 1.7% and shifts atoms by up to 0.09 Å, which is averaged out in the structure that is given."]}, "run_times": {"this_property": ["The learned potential PET-OMat, first guess at the structure, which DFT may not use (24 atoms): 14 s on 4 vCPUs (AMD EPYC).", "The learned potential PET-OMat, screening and relaxations of candidate slabs, 3 runs (at most 96 atoms): from 63 s (1 face) to 3.1 min (7 faces) on 16 vCPUs, summing to 5.6 min.", "r²SCAN relaxation in a fixed cell, 5 runs (spin-polarised, cell with vacuum): from 3.0 min (48 atoms, 40 k-points, 6 steps) to 18 min (72 atoms, 16 k-points, 10 steps) on 16 vCPUs (AMD EPYC), summing to 40 min.", "r²SCAN single point, 8 runs (spin-polarised): from 44 s (24 atoms, 693 k-points) to 13 min (72 atoms, 36 k-points, cell with vacuum) on 16 vCPUs (AMD EPYC), summing to 33 min.", "Together these used 21 vCPU-hours.", "These runs were for 5 cuts of its faces together."]}}